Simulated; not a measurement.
{"formula": "CrTi4Se8", "space_group": "C2/m", "property": "relaxed structure and formation energy", "method": {"name": "r²SCAN", "program": "dft", "known_error": "On magnetic metals in our tests, it missed measured formation enthalpies by 0.08 eV per atom and volumes by 2% on average."}, "notes": ["A learned potential took the relaxation's first steps, and DFT finished it. No distortion of lower symmetry was looked for, except any that an order of spins or orbitals brings, so the crystal may be unstable against one.", "The hull is built from a list of measured and predicted phases of these elements, in the same method. Most of those were relaxed by a learned potential and then loosely by DFT, which in a few left the potential's cell as it was.", "In our tests the cohesive energies of 22 transition metals missed by 0.4 eV per atom on average, and a compound carries its elements' errors in proportion.", "The states at the Fermi level are averaged over about 0.1 eV.", "A label such as Ti1 counts that element's sites, in the structure's order.", "Our list of phases has no other structure of this formula, so none was compared.", "Without a U, r²SCAN can turn an insulating sulfide or selenide with moments into a metal, as r²SCAN did GaV₄S₈ in our tests, though most such metals had no gap in HSE06 either.", "r²SCAN can give a metal moments that are too large, or that the real one lacks, and can choose the wrong order."], "structure": {"cell": {"a": 12.306, "b": 7.182, "c": 8.668, "beta": 134.38}, "sites": [["Cr", "2a", 0, 0, 0], ["Ti", "4h", 0, 0.2624, 0.5], ["Ti", "4i", 0.2586, 0, 0.0067], ["Se", "4i", 0.0343, 0, 0.3303], ["Se", "4i", 0.4573, 0, 0.6679], ["Se", "8j", 0.2098, 0.2485, 0.1702]], "relaxed_in": "r²SCAN", "before_relaxation": {"source": "a calculated one from the Open Quantum Materials Database", "space_group": "C2/m", "cell": {"a": 12.084, "b": 7.138, "c": 8.574, "beta": 134.18}, "sites": [["Cr", "2a", 0, 0, 0], ["Ti", "4h", 0, 0.2662, 0.5], ["Ti", "4i", 0.256, 0, 0.0112], ["Se", "4i", 0.0387, 0, 0.3325], ["Se", "4i", 0.4535, 0, 0.6688], ["Se", "8j", 0.2046, 0.2515, 0.1694]]}}, "values": {"formation_energy_eV_per_atom": -1.256, "energy_above_hull_meV_per_atom": 0, "cohesive_energy_eV_per_atom": 4.52, "band_gap_eV": 0.0, "states_at_fermi_level_per_eV_per_atom": 0.37, "unenhanced_sommerfeld_coefficient_mJ_per_K2_per_mol_of_atoms": 0.87, "density_g_per_cm3": 5.31, "volume_Å3_per_atom": 21.06, "magnetic_order": "antiferromagnetic", "kind_of_order_is_decided_in_this_method": true, "net_moment_μB_per_formula_unit": 0.0, "dimensions_of_bonding": 3, "is_polar": false, "nearest_neighbours_Å": {"Ti–Se": 2.52, "Cr–Se": 2.59}, "neighbours": {"Cr": "6 Se at 2.59 Å and 2 Ti at 3.14 Å [CrSe₆ octahedron]", "Ti1": "6 Se (2 at 2.52, 2 at 2.58 and 2 at 2.60 Å) and 3 Ti (1 at 3.41 and 2 at 3.50 Å) [TiSe₆ octahedron, angles 87 to 95°]", "Ti2": "6 Se at 2.53 to 2.61 Å and 1 Cr at 3.14 Å [TiSe₆ octahedron, angles 87 to 93°]", "Se1": "1 Cr at 2.59 Å and 3 Ti (2 at 2.60 and 1 at 2.61 Å)", "Se2": "3 Ti (2 at 2.52 and 1 at 2.53 Å)", "Se3": "3 Ti (1 at 2.57, 1 at 2.58 and 1 at 2.60 Å) and 1 Cr at 2.59 Å"}, "lowest_mixture_of_other_formulas": [{"formula": "Ti5Se8", "space_group": "C2/m", "share_of_atoms": 0.438, "formation_energy_eV_per_atom": -1.353, "structure_is_by_analogy": true}, {"formula": "CrTiSe3", "space_group": "P2_1/m", "share_of_atoms": 0.385, "formation_energy_eV_per_atom": -1.103, "structure_is_by_analogy": true}, {"formula": "Ti13Se24", "space_group": "P-1", "share_of_atoms": 0.178, "formation_energy_eV_per_atom": -1.317, "structure_is_by_analogy": true}], "energy_above_that_mixture_meV_per_atom": -6}, "notes_on_the_results": {"notes": ["The formation energy is relative to antiferromagnetic bcc Cr, ω-Ti (lower in r²SCAN than its usual form) and trigonal Se.", "The relaxed crystal is itself among the listed phases, one from OQMD."]}, "run_times": {"relaxation_and_ground_state": ["r²SCAN single point (13 atoms, 32 k-points, spin-polarised): 5.5 min on 4 vCPUs (Intel Xeon).", "r²SCAN single point, 9 runs (spin-polarised): from 20 s (13 atoms, 180 k-points, light settings) to 81 s (26 atoms, 180 k-points) on 16 vCPUs (AMD EPYC), summing to 6.2 min.", "r²SCAN relaxation, 2 runs (spin-polarised): 3.5 min (13 atoms, 180 k-points, 7 steps) and 4.5 min (26 atoms, 81 k-points, 5 steps) on 16 vCPUs (Intel Xeon).", "r²SCAN single point with band energies (26 atoms, 180 k-points, bands at 149 k-points, spin-polarised): 4.5 min on 16 vCPUs (AMD EPYC).", "Together these used 5.4 vCPU-hours."]}}